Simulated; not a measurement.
{"formula": "Ni2Zn", "space_group": "P2/m", "property": "electric field gradients and quadrupole couplings", "method": {"name": "r²SCAN", "program": "our DFT code", "known_error": "In our tests on 74 crystals, none a known magnet or with a U, 83 quadrupole couplings lay typically 10% from the measured ones, but small ones can be far off, and in four salts with nearly degenerate d orbitals Fe's Mössbauer splittings were mostly 1.6 to 3 times too large."}, "notes": ["The gradients are for atoms at rest. Vzz is the tensor's principal value of largest size. A coupling is the size of eQVzz/h, for the isotope's tabulated quadrupole moment Q (Stone, IAEA, INDC(NDS)-0833, 2021). A site's number counts its element's sites in the structure's order.", "The gradients are those of the magnetic state, whose order, uneven filling of the orbitals or slight distortion can give a site a gradient or an asymmetry that the structure's symmetry forbids. Where it makes a site's atoms differ, the largest is given. An NQR line leaves out the hyperfine field of that order, which would split it.", "The remaining notes are on the crystal's structure and ground state.", "r²SCAN can give a metal moments that are too large, or that the real one lacks, and can choose the wrong order."], "caution": "Some of these results are doubtful; see the notes after them.", "values": {"sites": {"Ni1": {"Vzz_1e21_V_per_m2": -1.53, "asymmetry": 0.43, "isotope": "61Ni", "quadrupole_coupling_size_MHz": 6.01, "highest_NQR_line_MHz": 3.09}, "Ni2": {"Vzz_1e21_V_per_m2": 1.73, "asymmetry": 0.74, "isotope": "61Ni", "quadrupole_coupling_size_MHz": 6.79, "highest_NQR_line_MHz": 3.69}, "Ni3": {"Vzz_1e21_V_per_m2": 1.34, "asymmetry": 0.09, "isotope": "61Ni", "quadrupole_coupling_size_MHz": 5.25, "highest_NQR_line_MHz": 2.63}, "Zn": {"Vzz_1e21_V_per_m2": 1.45, "asymmetry": 0.99, "isotope": "67Zn", "quadrupole_coupling_size_MHz": 4.28, "highest_NQR_line_MHz": 1.13}}}, "structure": {"cell": {"a": 4.237, "b": 2.577, "c": 6.173, "beta": 94.77}, "sites": [["Ni", "1a", 0, 0, 0], ["Ni", "1e", 0.5, 0.5, 0], ["Ni", "2m", 0.3177, 0, 0.6712], ["Zn", "2n", 0.1845, 0.5, 0.3305]], "relaxed_in": "r²SCAN", "starting_structure": "a calculated one from the Alexandria database"}, "ground_state": {"method": "r²SCAN", "program": "our DFT code", "energy_above_hull_meV_per_atom": 31, "magnetic_order": "ferromagnetic", "kind_of_order_is_decided_in_this_method": false}, "notes_on_the_results": {"notes": ["The gradient at Ni1, Ni2 and Ni3 is less sure than the known error says. In our repeats of gradients over 0.3 × 10²¹ V/m² that passed our other checks, our DFT code's and VASP's sizes differed by over a quarter at 17 of 48 sites of Ni and 12 of 44 of Ir, against 4% of all others.", "At Ni1, Ni2 and Ni3, a coarser mesh of k-points may change the gradient by up to a quarter, or by 0.04 × 10²¹ V/m² where it is small.", "Where the asymmetry is near 1, Vzz's sign and axis say little.", "The remaining notes are on the crystal's structure and ground state.", "The magnetic order is undecided, since the lowest states are too close to rank with confidence."]}, "run_times": {"this_property": ["Our DFT code, r²SCAN single point with electric field gradients, 2 runs (6 atoms, spin-polarised): 42 s (2,688 k-points) and 66 s (5,880 k-points) on 16 vCPUs (AMD EPYC)."]}}